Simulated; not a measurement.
{"formula": "YMnRhGe2", "space_group": "I-4m2", "property": "altermagnetism and spin splitting", "method": {"name": "r²SCAN", "program": "dft", "known_error": "Its classing of a given order agreed with a second analysis for all 137 antiferromagnets in our tests, so it is as sure as the calculated order and structure."}, "notes": ["In the calculated order, spins are opposed in half of the Mn–Mn pairs at 4.03 Å and in all at 5.69 Å. The real crystal's pattern can be another.", "The remaining notes are on the crystal's structure and ground state.", "r²SCAN can give a metal moments that are too large, or that the real one lacks, and can choose the wrong order."], "caution": "The crystal's structure or ground state is in some doubt; see the notes after the results.", "structure": {"cell": {"a": 4.027, "c": 10.811}, "sites": [["Y", "2a", 0, 0, 0], ["Mn", "2c", 0, 0.5, 0.25], ["Rh", "2d", 0, 0.5, 0.75], ["Ge", "4e", 0, 0, 0.3854]], "relaxed_in": "r²SCAN", "starting_structure": "a calculated one from the Alexandria database"}, "values": {"is_altermagnet": false, "largest_spin_moment_within_a_sphere_μB": 3.57}, "ground_state": {"method": "r²SCAN", "program": "dft", "energy_above_hull_meV_per_atom": 0, "magnetic_order": "antiferromagnetic"}, "notes_on_the_results": {"notes": ["It isn't an altermagnet, since a translation takes one spin's atoms to the other's, which makes the two spins' bands the same at every k-point. None of the orders that were searched is one.", "The remaining notes are on the crystal's structure and ground state.", "In its magnetic order, a distortion shifts atoms by up to 0.01 Å, which is averaged out in the structure that is given."]}}